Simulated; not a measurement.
{"formula": "RbAuBr3", "space_group": "C2/m", "property": "Bader charges", "method": {"name": "r²SCAN+rVV10, with Bader's analysis of the density", "program": "our DFT code", "known_error": "In our tests on over 100 crystals, our DFT code's and VASP's mean charges of an element differed by 0.01 e in the median, and by about 0.3 e at most, in perchlorates, where our DFT code's match a calculation with all the electrons."}, "notes": ["Sites are numbered by element in the order of the structure's list, and are given only where an element's atoms differ by 0.05 e or more.", "A Bader charge is not an oxidation state: in a salt it's usually smaller, and in an alloy it also counts how the atoms share the space.", "Our own script averages the atoms' charges, and gives any maximum of the density on a bond between two like atoms of a non-metal or metalloid to those atoms.", "The values leave out spin–orbit coupling."], "caution": "The crystal's structure or ground state is in some doubt; see the notes after the results.", "structure": {"cell": {"a": 12.755, "b": 7.342, "c": 8.022, "beta": 120.34}, "sites": [["Rb", "4i", 0.2346, 0, 0.7326], ["Au", "2a", 0, 0, 0], ["Au", "2d", 0, 0.5, 0.5], ["Br", "4i", 0.221, 0, 0.1534], ["Br", "8j", 0.0308, 0.2618, 0.3083]], "relaxed_in": "r²SCAN+rVV10", "starting_structure": "a calculated one from the Materials Project"}, "values": {"mean_charges_e": {"Rb": 0.87, "Au": 0.38, "Br": -0.42}, "charges_of_unlike_sites_e": {"Au1": 0.3, "Au2": 0.46, "Br1": -0.47, "Br2": -0.39}, "mean_basin_volumes_Å3": {"Rb": 30.1, "Au": 22.0, "Br": 36.3}}, "ground_state": {"method": "r²SCAN+rVV10", "program": "our DFT code", "energy_above_hull_meV_per_atom": 0, "magnetic_order": "none"}, "notes_on_the_results": {"notes": ["The remaining notes are on the crystal's structure and ground state.", "In r²SCAN+rVV10, a gap as narrow as this crystal's is often half the real one, or less."]}, "run_times": {"this_property": ["Our DFT code, r²SCAN+rVV10 single point with Bader charges (10 atoms, 120 k-points): 11 s on 16 vCPUs (AMD EPYC)."]}}